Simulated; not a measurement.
{"formula": "VRu6Ga5", "space_group": "Immm", "property": "electric field gradients and quadrupole couplings", "method": {"name": "r²SCAN", "program": "dft", "known_error": "In our tests on 74 crystals, 83 quadrupole couplings of various elements lay typically 10% from the measured ones, and within 25% four times in five, though small ones can be far off."}, "notes": ["The gradients are for atoms at rest. Vzz is the tensor's principal value of largest size. A coupling is the size of eQVzz/h, for the isotope's tabulated quadrupole moment Q (Stone, IAEA, INDC(NDS)-0833, 2021). A site's number counts its element's sites in the structure's order."], "caution": "Some of these results are doubtful; see the notes after them.", "structure": {"cell": {"a": 4.237, "b": 5.989, "c": 12.694}, "sites": [["V", "2a", 0, 0, 0], ["Ru", "4h", 0, 0.2477, 0.5], ["Ru", "8l", 0, 0.251, 0.1665], ["Ga", "2d", 0.5, 0, 0.5], ["Ga", "4i", 0, 0, 0.3319], ["Ga", "4j", 0.5, 0, 0.1617]], "relaxed_in": "r²SCAN", "starting_structure": "a calculated one from the Alexandria database"}, "values": {"sites": {"V": {"Vzz_1e21_V_per_m2": 0.19, "asymmetry": 0.12, "isotope": "51V", "quadrupole_coupling_size_MHz": 0.233, "highest_NQR_line_MHz": 0.05}, "Ru1": {"Vzz_1e21_V_per_m2": 2.41, "asymmetry": 0.32, "isotope": "101Ru", "quadrupole_coupling_size_MHz": 26.8, "highest_NQR_line_MHz": 7.87}, "Ru2": {"Vzz_1e21_V_per_m2": 1.89, "asymmetry": 0.02, "isotope": "101Ru", "quadrupole_coupling_size_MHz": 21.0, "highest_NQR_line_MHz": 6.3}, "Ga1": {"Vzz_1e21_V_per_m2": -1.71, "asymmetry": 0.62, "Vzz_axis": "along b", "isotope": "69Ga", "quadrupole_coupling_size_MHz": 7.07, "highest_NQR_line_MHz": 3.76}, "Ga2": {"Vzz_1e21_V_per_m2": 0.15, "asymmetry": 0.48, "Vzz_axis": "along b", "isotope": "69Ga", "quadrupole_coupling_size_MHz": 0.627, "highest_NQR_line_MHz": 0.325}, "Ga3": {"Vzz_1e21_V_per_m2": 0.9, "asymmetry": 0.79, "Vzz_axis": "along b", "isotope": "69Ga", "quadrupole_coupling_size_MHz": 3.71, "highest_NQR_line_MHz": 2.04}}}, "ground_state": {"method": "r²SCAN", "program": "dft", "energy_above_hull_meV_per_atom": 0, "magnetic_order": "none"}, "notes_on_the_results": {"notes": ["By Löwdin's projections, Ga1's p orbital along the axis of Vzz holds 0.82 electrons, and the two across it 0.73 each on average; Ga2's p orbital along the axis of Vzz holds 0.73 electrons, and the two across it 0.74 each on average; Ga3's p orbital along the axis of Vzz holds 0.72 electrons, and the two across it 0.77 each on average. These counts move charge from anions to cations, so they compare only between sites with like neighbours, and to about 0.03 electron. In our tests an imbalance of under 0.2 electron followed the gradient poorly.", "At V, Ru1 and Ru2, a coarser mesh of k-points may change the gradient by up to a quarter, or by 0.04 × 10²¹ V/m² where it is small."]}, "run_times": {"this_property": ["r²SCAN single point with electric field gradients (12 atoms, 1,125 k-points): 15 s on 16 vCPUs (AMD EPYC).", "r²SCAN single point with electric field gradients (12 atoms, 540 k-points): 30 s on 4 vCPUs (AMD EPYC).", "r²SCAN single point (12 atoms, 540 k-points): 53 s on 4 vCPUs (AMD EPYC).", "Together these used 9.5 vCPU-minutes."]}}